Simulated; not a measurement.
{"formula": "LiLa2CuO2S2", "space_group": "P-4m2", "property": "spin–orbit splittings at the band edges", "method": {"name": "r²SCAN with spin–orbit coupling", "program": "dft", "known_error": "In our tests on 11 semiconductors with no atom heavier than tellurium, r²SCAN's split-off energies were typically 5% under the measured ones (in Carrier and Wei, arXiv:cond-mat/0403409), while its gaps are usually too narrow, and its spin splittings have had only one test against measurement (Sakano et al., arXiv:1205.3005)."}, "notes": ["The bands, and so the gap, were made self-consistent with spin–orbit coupling, with no atom moved.", "The remaining notes are on the crystal's structure and ground state.", "r²SCAN puts Cu's and Ag's filled d levels too high, so such a compound's gap is typically 0.6 to 1.1 eV too narrow, and can close."], "structure": {"cell": {"a": 3.998, "c": 8.562}, "sites": [["Li", "1a", 0, 0, 0], ["La", "2g", 0, 0.5, 0.3531], ["Cu", "1b", 0.5, 0.5, 0], ["O", "1c", 0.5, 0.5, 0.5], ["O", "1d", 0, 0, 0.5], ["S", "2g", 0, 0.5, 0.8434]], "relaxed_in": "r²SCAN", "starting_structure": "a calculated one from the Open Quantum Materials Database"}, "values": {"r²SCAN_gap_without_the_coupling_eV": 2.42, "r²SCAN_gap_with_the_coupling_eV": 2.41, "valence_top_at": "Γ", "conduction_bottom_at": "Γ", "valence_spin_splitting_meV": 0, "valence_spin_splitting_coefficient_α_eV_Å": "under 0.05", "conduction_spin_splitting_meV": 0, "conduction_spin_splitting_coefficient_α_eV_Å": "under 0.05"}, "ground_state": {"method": "r²SCAN", "program": "dft", "energy_above_hull_meV_per_atom": 0, "magnetic_order": "none"}, "notes_on_the_results": {"notes": ["Without the coupling, the valence edge at Γ has three levels within 109 meV. With it, the second pair of levels there lies 17 meV lower than the first, and the third 120 meV lower. The closest fit to one threefold level has a split-off energy of 24 meV. That doesn't count as a value, since unrelated levels can fit so small an energy by chance.", "Without the coupling, the conduction edge isn't a threefold level that lies clear of the other bands, so it gets no split-off energy.", "Spins at the valence edge: the band's two branches lie within 1 meV of each other. Near Γ they have no splitting that is linear in k, or one with a coefficient under 0.05 eV Å. The fit gives about 0.033, which is too small to be resolved here.", "Spins at the conduction edge: the band's two branches lie within 1 meV of each other. Near Γ they have no splitting that is linear in k, or one with a coefficient under 0.05 eV Å. The fit gives about 0.011, which is too small to be resolved here."]}, "run_times": {"this_property": ["r²SCAN+SOC single point with band energies (8 atoms, 64 k-points, with a search for the band edges over many further k-points): 19 s on 16 vCPUs (Intel Xeon)."]}}